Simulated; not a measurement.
{"formula": "Cr3Si", "space_group": "Pm-3n", "property": "relaxed structure and ground state", "method": {"name": "r²SCAN", "program": "VASP 6.6.1", "in_general": "The crystal is relaxed with density functional theory in VASP, a plane-wave PAW code, using r²SCAN, a meta-GGA functional, with spin. DFT starts from a learned potential's guess (PET-MAD or PET-OMat) where that lies near the starting structure, and from the starting structure too where the guess goes far. A few collinear magnetic orders are tried wherever a moment survives, and the relaxation keeps the starting symmetry unless such an order lowers it. All this is at 0 K, for perfectly ordered crystals, without zero-point energy, spin–orbit coupling, a Hubbard U or long-range dispersion forces. VASP gives the energies, forces and stresses, and our own optimiser moves the atoms and the cell, with the stress corrected for the finite cutoff.", "caveats": ["In our tests r²SCAN made most magnetic metals' net moments too large, a few by over half. A weak moment can be several times too large, and even a large one may not be real.", "r²SCAN puts the magnetic metals Cr, Fe and Co too low in energy beside many of their compounds, so one that has been made can seem unstable, most of all where that element is among its competing phases. In our tests, the formation energies of CoSb, Co₂P, Zr₂Co, HfCo₂, FeGe, FeSi and Cr₃Si lay about 0.1 to 0.2 eV per atom above measured ones, but those of Pt's alloys with Cr or Fe (CrPt₃, FePt, FePt₃ and Fe₃Pt) lay about as far below."]}, "notes": ["r²SCAN puts the magnetic metals Cr, Fe and Co too low in energy beside many of their compounds, so one that has been made can seem unstable, most of all where that element is among its competing phases. In our tests, the formation energies of CoSb, Co₂P, Zr₂Co, HfCo₂, FeGe, FeSi and Cr₃Si lay about 0.1 to 0.2 eV per atom above measured ones, but those of Pt's alloys with Cr or Fe (CrPt₃, FePt, FePt₃ and Fe₃Pt) lay about as far below.", "In our tests r²SCAN made most magnetic metals' net moments too large, a few by over half. A weak moment can be several times too large, and even a large one may not be real."], "structure": {"cell": {"a": 4.507}, "sites": [["Cr", "6c", 0.25, 0, 0.5], ["Si", "2a", 0, 0, 0]], "relaxed_in": "r²SCAN", "starting_structure": "a measured one from the Crystallography Open Database", "before_relaxation": {"space_group": "Pm-3n", "cell": {"a": 4.555}, "sites": [["Cr", "6c", 0.25, 0, 0.5], ["Si", "2a", 0, 0, 0]]}}, "values": {"volume_Å3_per_atom": 11.45, "density_g_per_cm3": 6.68, "formation_energy_eV_per_atom": -0.161, "cohesive_energy_eV_per_atom": 3.93, "band_gap_eV": 0.0, "magnetic_order": "antiferromagnetic", "net_spin_moment_μB_per_formula_unit": 0.0, "largest_atomic_spin_moment_μB": 0.97}, "measured": ["Measured at an unlisted temperature: a = 4.555 Å (Arkiv foer Kemi, Mineralogi och Geologi, A 11, 1, 1933; COD 1010032). Cells that old were often given in kX units, and so may be 0.2% too short. The relaxed volume is 3.1% smaller."], "notes_on_the_results": {"notes": ["Relaxed Cr₃Si: space group Pm-3n, 8 atoms in the primitive cell, 11.45 Å³ per atom, 6.68 g/cm³", "Neighbours: Cr has 10 Cr (2 at 2.25 and 8 at 2.76 Å) and 4 Si at 2.52 Å. Si has 12 Cr at 2.52 Å [icosahedron]. The shortest Si–Si distance is 3.90 Å.", "Formation energy: −0.161 eV per atom, from antiferromagnetic bcc Cr (space group Im-3m) and Si (space group Fd-3m).", "Cohesive energy: 3.93 eV per atom, from free atoms. The elements' own are Cr 3.47, Si 4.67.", "Magnetism: antiferromagnetic, with no net moment. Spins are opposed in all of the Cr–Cr pairs at 2.25 Å and in half at 2.76 Å. The spins form alternating (111) layers, 1.3 Å apart. The moments within atomic spheres, whose radii are about 0.4 of each atom's shortest bond and so grow with it, are Cr ±0.97 μB. DFT often gives a metal weak moments that the real one lacks, so these may not be real.", "This is the lowest state found from 18 collinear starts. On the structure relaxed from parallel spins, rougher runs with fewer k-points give the states these energies in meV per Cr, by the share of Cr–Cr pairs that are opposed: this order (all at 2.24 Å, half at 2.74 Å and none at 4.48 Å), −2.8; all at 2.24 Å and 2/3 at 4.48 Å (0.8 μB on only 1/3 of the Cr), −1.1; all at 2.24 Å and 2/3 at 4.48 Å (0.9 μB on only 1/3 of the Cr), −1.0; all at 2.24 Å and none at 4.48 Å (0.6 μB on only 1/3 of the Cr), −0.8; no moments, 0. With each relaxed and with the full k-points, this state lies 6.3 meV per Cr below the state without moments. The list leaves out further states, from −0.8 up.", "This order strains the crystal by up to 0.4%, which is averaged out in the structure above.", "Band gap (r²SCAN): none, so it is a metal. The density of states at the Fermi level, averaged over about 0.1 eV, is 0.58 per eV per atom."]}, "run_times": {"this_calculation": ["VASP, r²SCAN single point, 18 runs: from 70 s (8 atoms, 54 k-points, spin-polarised, light settings) to 2.1 h (16 atoms, 128 k-points, spin-polarised, light settings) on 4 vCPUs, summing to 9.2 h.", "VASP, r²SCAN single point, 4 runs (spin-polarised): from 6.2 min (16 atoms, 128 k-points, light settings) to 23 min (8 atoms, 500 k-points) on 16 vCPUs, summing to 51 min.", "The learned potential PET-OMat, finite-difference Hessian to precondition DFT's relaxation, 5 runs (8 atoms): 7 to 12 s each on 4 vCPUs (AMD EPYC), summing to 46 s.", "VASP, r²SCAN relaxation, 2 runs (8 atoms, 256 k-points): 2.5 min (2 steps) and 9.1 min (8 steps) on 4 vCPUs.", "VASP, r²SCAN relaxation, 3 runs (8 atoms, spin-polarised): from 10 min (500 k-points, 3 steps) to 24 min (256 k-points, 4 steps) on 16 vCPUs, summing to 57 min.", "VASP, r²SCAN single point with band energies (8 atoms, 500 k-points, bands at 155 k-points, spin-polarised): 9.7 min on 16 vCPUs (AMD EPYC).", "Together these used 69 vCPU-hours."]}}